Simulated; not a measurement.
{"formula": "Y2C", "space_group": "P6_3/mmc", "property": "optical response and colour of a metal", "method": {"name": "r²SCAN", "program": "dft", "known_error": "In our tests on 21 metals, its reflectance near 633 nm missed the measured one by 4 percentage points in the median, but by 19 to 28 in copper, TiN and AuAl₂, and in an earlier test by 38 in VN."}, "notes": ["The spectrum is that of independent particles, without local fields or spin–orbit coupling. The free electrons' damping isn't calculated, but taken as 0.1 eV. The transitions between bands are smeared by 0.1 eV, and their lifetimes, which would smooth peaks and dips, are left out.", "A reflectance is a flat surface's at normal incidence, and the colour is that of its mirror reflection in daylight. They and ε are means over polarisations. The film is free-standing and has that mean ε, and the sunlight is AM1.5G. The sphere is far smaller than the wavelength, and a value for a range is a mean over photon energy. The dip is the lowest clear local minimum from 390 to 750 nm, and its place is only rough.", "These are the figures of the magnetic order that is given, and can change much with that order. The plasma energy and colour can be far off if the moments are false.", "The lowest plasmon is taken as the first energy at which ε₁ rises through zero with an ε₂ under 2, or under 5 if that zero is sharp. The strongest peak of energy loss can lie far higher. Over 8 eV ε₁ often grazes zero, so the plasmon can be many eV wide, and another zero could have counted. Its energy hasn't been tested against measurement."], "caution": "The crystal's structure or ground state is in some doubt; see the notes after the results.", "structure": {"cell": {"a": 3.593, "c": 12.533}, "sites": [["Y", "4f", "1/3", "2/3", 0.1072], ["C", "2a", 0, 0, 0]], "relaxed_in": "r²SCAN", "starting_structure": "a calculated one from the Alexandria database"}, "values": {"unscreened_plasma_energy_of_free_electrons_eV": 2.29, "least_unscreened_plasma_energy_over_polarisations_eV": 1.96, "polarisation_of_plasmon_and_onset": "across c", "lowest_plasmon_eV": 11.21, "interband_onset_eV": null, "reflectance_percent": {"450 nm": 37, "550 nm": 36, "633 nm": 36, "650 nm": 36}, "permittivity_at_633_nm": {"ε1": 6.9, "ε2": 9.6}, "dip_in_reflectance": {"wavelength_nm": 400, "reflectance_percent": 32}, "interband_ε2": {"0.5 eV": 17, "0.75 eV": 16, "1 eV": 10, "1.25 eV": 4.3, "1.5 eV": 5.5, "2 eV": 9.4, "3 eV": 8.2, "5 eV": 5.5}, "colour_CIELAB": {"L*": 67, "a*": -1, "b*": -1, "C*": 1}, "sunlight_absorbed_by_an_opaque_piece_percent": 63, "daylight_through_a_10_nm_film_percent": 42, "width_of_hyperbolic_range_eV": 0.0, "absorption_of_a_small_sphere_in_water_um2_per_um3": {"400 to 700 nm": 15, "700 to 1350 nm": 7.0}, "mean_interband_ε2_from_800_to_2500_nm": 10}, "ground_state": {"method": "r²SCAN", "program": "dft", "energy_above_hull_meV_per_atom": 34, "magnetic_order": "ferromagnetic", "kind_of_order_is_decided_in_this_method": false}, "notes_on_the_results": {"notes": ["The free electrons' plasma energy is 2.29 eV (2.4 across c and 2.0 along c). The plasmon is given for light polarised across c, where the crystal conducts best. That polarisation's ε₁ first rises through zero at 0.46 eV, but with an ε₂ of 22 that is too damped to count as a plasmon. The lowest zero that is sharp, or has little loss, is the plasmon at 11.21 eV.", "Up to 8 eV, the mean ε₂ of the transitions between bands has local peaks of 19 at 0.6 eV, 11 at 2.6 eV, 11 at 3.4 eV and 5.7 at 6.3 eV. For light polarised across c, the ε₂ of the transitions between bands is already over 1 at 0.3 eV, the lowest energy that is looked at, so no onset is given. A clear window, in which it stays under 1 just above the plasmon, is looked for only where the plasmon lies under 5 eV.", "At 633 nm, depending on the polarisation, it reflects 38% across c and 32% along c, a contrast of 7 points by the unrounded values.", "Between 0.5 and 5 eV, a small sphere of it in water absorbs with its most prominent peak at 1.10 eV, where its cross-section for each volume is 12 μm² per μm³ and ε is 0.41 + 6.8i for the polarisation that absorbs most. By 5 eV that cross-section has risen further, to 72. The sphere's plasmon needs ε₁ near −3.5 and a small ε₂.", "From 6.37 eV to 7.23 eV, ε₁ is negative for one polarisation and positive for another, and that is the widest of several such stretches. But to count as hyperbolic it has to be larger in size than ε₂ in both, and no such range is 0.05 eV wide. Within that stretch it comes nearest at 6.75 eV, where ε is 0.89 + 5.1i across c and −1.0 + 5.9i along c.", "The remaining notes are on the crystal's structure and ground state.", "The crystal lies 34 meV per atom above another structure of this formula, a measured one (COD 1531888) in space group R-3m.", "DFT often gives a metal weak moments that the real one lacks, so this one's may not be real."]}, "run_times": {"this_property": ["r²SCAN single point with independent-particle optics (6 atoms, 784 k-points, 88 bands, k·p interpolation between the k-points, spin-polarised): 90 s on 4 vCPUs (AMD EPYC)."]}}